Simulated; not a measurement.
{"formula": "Mg3Nb2O8", "space_group": "Cmce", "property": "point defect", "of": {"defect": "Li on Mg's site", "site": ["Mg", "8e", 0.25, 0.1305, 0.25]}, "method": {"name": "r²SCAN supercell at one k-point, searched from several starting structures in PBEsol, corrected for its size, and set against HSE06's band edges", "program": "VASP 6.6.1, with our DFT code for the band edges and the permittivity, and pydefect 0.10.1 for the correction", "known_error": "Twenty-four acceptors' levels were 0.26 eV from measured ones on average, and mostly too deep, and localised holes were up to 0.8 eV too deep; formation energies were 0.5 eV off for Schottky and Frenkel pairs, nearly all in halides, and a like calculation of neutral oxygen vacancies was 0.8 eV off."}, "notes": ["Only the nearest neighbours are listed, so longer bonds may be left out. In such a compound of Nb, HSE06's gap may be too wide as well as too narrow, and the levels' depths err with it. The edges' error also passes into the formation energies of charged states, and of those with a shallow or localised carrier.", "The remaining notes are on the crystal's structure and ground state.", "In a wide-gap oxide of Ti, V, Nb, Ta, Mo or W, the gap in r²SCAN is typically 0 to 15% below the measured edge of absorption, by our tests."], "caution": "Some of these results are doubtful; see the notes after them.", "values": {"host_band_gap_eV": 6.11, "stable_charges": [0, -1], "further_charges_may_be_stable": true, "transition_levels": [{"charges": "0/-1", "above_valence_band_eV": 1.18, "below_conduction_band_eV": 4.93, "kind": "hole localised at the defect"}], "formation_energy_with_fermi_level_at_valence_band_top_eV": {"+1": 2.27, "0": 2.12, "-1": 3.3}, "formation_energy_with_fermi_level_in_mid_gap_eV": 0.25, "growth_for_these_energies": {"favours_the_defect": "most", "chemical_potentials_from_elements_at_0_K_eV": {"Li": -2.98, "Mg": -4.93}, "in_equilibrium_with": ["the phases into which the crystal would decompose, in its place", "O₂ gas at 1000 K and 1 bar", "solid Mg₄Nb₂O₉ from the Materials Project", "solid MgNb₂O₆ from the Materials Project", "solid LiNbO₃ from the Materials Project"]}, "unpaired_electrons": {"0": 1, "-1": 0}, "capture_of_a_carrier": {"charge_before": 0, "captures": "electron", "zero_phonon_line_eV": 4.93, "relaxation_energy_eV": 1.19, "mean_phonon_energy_meV": 72, "huang_rhys_factor": 16.6, "classical_barrier_to_nonradiative_capture_eV": 2.96, "emission_peak_if_radiative_eV": 3.75, "emission_width_at_300_K_eV": 0.73}}, "structure": {"cell": {"a": 6.124, "b": 11.861, "c": 8.574}, "sites": [["Mg", "4a", 0, 0, 0], ["Mg", "8e", 0.25, 0.1305, 0.25], ["Nb", "8f", 0, 0.1246, 0.6176], ["O", "8f", 0, 0.0012, 0.2423], ["O", "8f", 0, 0.2434, 0.2322], ["O", "16g", 0.2418, 0.1162, 0.4917]], "relaxed_in": "r²SCAN", "starting_structure": "a guess, made by putting other elements into another crystal's structure, and relaxing or resizing it with learned potentials"}, "ground_state": {"method": "r²SCAN", "program": "our DFT code", "energy_above_hull_meV_per_atom": 46, "magnetic_order": "none"}, "notes_on_the_results": {"notes": ["Charges from +3 to −1 were calculated, in a supercell of 78 atoms whose images lie 10.5 Å apart. There, at one mean-value k-point, away from Γ, VASP relaxed 16 defect structures with PBEsol, and then, with r²SCAN, the best at each charge that the defect held. A relaxation stops, often at its first step in the second functional, once it is predicted to gain under 4 meV more in the first or 8 meV in the second, and that gain is counted. One that runs out of steps may have up to 50 meV left. The size correction (after Kumagai and Oba) uses a static permittivity of 8.1 to 9.1 by axis. Of two sites it is on the one that is lowest at a charge of −1, by 0.03 eV in PBEsol. Its other charges were started only there, and on another site its levels may differ.", "Aligned by the mean electrostatic potential, HSE06's valence-band top lies 0.75 eV below r²SCAN's, and its conduction-band bottom 0.39 eV above r²SCAN's, whose gap is 4.97 eV with the supercell's settings. Unless it is said below, a deep level stays put while those edges move, so its depth changes by that edge's shift.", "At the level (0/−1) the hole is localised on a pair of O that were 2.76 Å apart. Its energy is taken from the orbital that it empties, in the distorted cell with that orbital filled, since r²SCAN would spread it out, and moves with the valence-band top from r²SCAN to HSE06. It isn't known whether the defect can turn positive, since no starting structure put a second hole into the first one's distortion.", "At a charge of −1, it has 6 O at 2.04 to 2.31 Å, where Mg had 6 O at 2.04 to 2.17 Å. At a charge of 0 the defect has the localised hole. It is shared by two O, which close from 2.76 to 2.37 Å and hold 49% and 30% of its orbital.", "At a charge of +1 it or the atoms near it can rearrange, but the best such structure that was found misses being stable by 0.15 eV where it comes nearest: it has 6 O at 1.98 to 2.17 Å, where Mg had 6 O at 2.04 to 2.17 Å, and lies 0.4 Å off the site, and 2 O atoms have moved 0.8 Å off their sites, and two O have formed a bond of 1.52 Å.", "These energies put the crystal 46 meV per atom above its competing phases of other formulas, so it is taken as level with them, which narrows the chemical potentials' range or fixes them.", "At a charge of 0 the defect can capture an electron from the conduction-band bottom, which frees 4.93 eV. The atoms then move, by 2.0 amu^½ Å in mass-weighted distance, and give 1.19 eV to phonons, so the emission peaks at 3.75 eV. Of that relaxation, 0.31 eV is the correction for the cell's size, mostly for the ions' polarisation beyond it. The motion and its forces are only those within the cell. By the forces that set off that motion, the phonons' mean energy is 72 meV, and so the Huang–Rhys factor is 17. That makes the band 0.69 eV wide at half its height in the cold, and 0.73 eV at 300 K. The two states' parabolas cross 3.0 eV up, which is the classical barrier to capture without light. Any error in HSE06's gap passes into these energies. Stiff modes rule the phonons' mean energy, so the Huang–Rhys factor is a lower bound. The electron is taken from its band's edge, though by this method it first traps itself in this crystal, by 0.91 eV, which would lower the zero-phonon line by as much. In our tests in GaN, this method's emission peaks were 0.15 to 0.9 eV too low.", "By this method a hole also traps itself in the perfect crystal, by 0.57 eV, so no more than the rest of its depth binds it to the defect.", "O₂ is taken as no richer than at 1000 K and 1 bar, and all else is at 0 K. With the Fermi level less than 2.81 eV below the conduction-band bottom its energy is below zero, so it would form until it had pushed the Fermi level back."]}, "run_times": {"this_property": ["Our DFT code, r²SCAN single point (26 atoms, 45 k-points): 11 s on 4 vCPUs (Intel Xeon).", "Our DFT code, HSE06 single point with band energies (26 atoms, 3×3×3 k-mesh, bands at 4 k-points): 2.0 min on 16 vCPUs (Intel Xeon).", "Our DFT code, r²SCAN single point with band energies (26 atoms, 90 k-points, bands at 4 k-points): 23 s on 4 vCPUs (Intel Xeon).", "Our DFT code, r²SCAN DFPT Γ-point phonons, permittivity and Born charges with their ground state (26 atoms, 45 k-points, further k-points of its own for the field's response): 55 s on 16 vCPUs (AMD EPYC).", "pydefect, finite-size charge corrections, 24 runs: 2 to 3 s each on 4 vCPUs, summing to 53 s.", "Its runs, timed or not, include those on the perfect crystal, and any on an element, but not those behind its hull of competing phases."]}}